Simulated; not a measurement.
{"formula": "LaHfGe", "space_group": "I4/mmm", "property": "relaxed structure and formation energy", "method": {"name": "r²SCAN", "program": "dft", "known_error": "On alloys and other crystals with few anions or none in our tests, it missed measured formation enthalpies by 0.05 eV per atom and volumes by 1.5% on average. Its competing phases and elements may have used any of our builds. Put on one zero, their energies agreed within 0.13 meV per atom in nine of ten, but about one magnetic run in fifty ended in another state."}, "notes": ["A learned potential took the relaxation's first steps, and DFT finished it. No distortion of lower symmetry was looked for, except any that an order of spins or orbitals brings, so the crystal may be unstable against one.", "The values with spin–orbit coupling rest on a further run, with no atom moved and the spins started along c. All the others leave it out.", "The hull is built from a list of measured and predicted phases of these elements, in the same method. Most of those were relaxed by a learned potential and then loosely by DFT, which in a few left the potential's cell as it was.", "In our tests the cohesive energies of 22 transition metals missed by 0.4 eV per atom on average, and a compound carries its elements' errors in proportion.", "The states at the Fermi level are averaged over about 0.1 eV.", "The formation energy is relative to double hcp La, hcp Hf and diamond Ge.", "r²SCAN can give a metal moments that are too large, or that the real one lacks, and can choose the wrong order."], "caution": "Some of these results are doubtful; see the notes after them.", "values": {"formation_energy_eV_per_atom": -0.684, "energy_above_hull_meV_per_atom": 64, "cohesive_energy_eV_per_atom": 5.41, "band_gap_eV": 0.0, "states_at_fermi_level_per_eV_per_atom": 0.52, "unenhanced_sommerfeld_coefficient_mJ_per_K2_per_mol_of_atoms": 1.22, "density_g_per_cm3": 8.43, "volume_Å3_per_atom": 25.62, "magnetic_order": "ferromagnetic", "kind_of_order_is_decided_in_this_method": true, "net_moment_μB_per_formula_unit": 1.62, "formation_energy_with_spin_orbit_eV_per_atom": -0.684, "band_gap_with_spin_orbit_eV": 0.0, "states_at_fermi_level_with_spin_orbit_per_eV_per_atom": 0.53, "dimensions_of_bonding": 3, "is_polar": false, "nearest_neighbours_Å": {"Hf–Ge": 2.89, "La–Ge": 3.19}, "neighbours": {"La": "5 Ge (4 at 3.19 and 1 at 3.50 Å), 4 Hf at 3.65 Å and 4 La at 3.91 Å", "Hf": "4 Ge at 2.89 Å, 4 Hf at 3.02 Å and 4 La at 3.65 Å", "Ge": "4 Hf at 2.89 Å and 5 La (4 at 3.19 and 1 at 3.50 Å)"}, "shortest_distances_of_other_pairs_Å": {"Ge–Ge": 3.88}, "lowest_mixture_of_other_formulas": [{"formula": "La4Ge3", "space_group": "I-43d", "share_of_atoms": 0.583, "formation_energy_eV_per_atom": -0.974, "structure_is_by_analogy": true}, {"formula": "Hf2Ge", "space_group": "I4/mcm", "share_of_atoms": 0.25, "formation_energy_eV_per_atom": -0.718, "structure_is_from": "the Materials Project"}, {"formula": "Hf", "share_of_atoms": 0.167}], "energy_above_that_mixture_meV_per_atom": 64}, "structure": {"cell": {"a": 4.277, "c": 16.809}, "sites": [["La", "4e", 0, 0, 0.1763], ["Hf", "4c", 0, 0.5, 0], ["Ge", "4e", 0, 0, 0.3845]], "relaxed_in": "r²SCAN", "before_relaxation": {"source": "a calculated one from the Alexandria database", "space_group": "I4/mmm", "cell": {"a": 4.275, "c": 16.583}, "sites": [["La", "4e", 0, 0, 0.1771], ["Hf", "4c", 0, 0.5, 0], ["Ge", "4e", 0, 0, 0.3826]]}}, "notes_on_the_results": {"notes": ["Another structure of this formula, one built by analogy with a form of LaTiGe, in space group P4/nmm, lies 5 meV per atom above the crystal, which counts as a tie, and has nearly the same volume."]}, "run_times": {"relaxation_and_ground_state": ["The learned potential PET-MAD, first guess at the structure, which DFT may not use (6 atoms): 11 s on 4 vCPUs (AMD EPYC).", "r²SCAN single point, 10 runs: from 13 s (6 atoms, 400 k-points, light settings) to 61 s (6 atoms, 576 k-points, spin-polarised) on 4 vCPUs (Intel Xeon), summing to 6.5 min.", "r²SCAN single point, 6 runs (12 atoms, spin-polarised): from 33 s (200 k-points, light settings) to 2.5 min (288 k-points) on 16 vCPUs, summing to 7.0 min.", "r²SCAN relaxation, 2 runs (spin-polarised): 30 s (6 atoms, 243 k-points, 5 steps) and 2.3 min (12 atoms, 135 k-points, 4 steps) on 16 vCPUs (Intel Xeon).", "r²SCAN single point, 2 runs (6 atoms, 400 k-points, spin-polarised, light settings): 3.1 to 5.1 min each on 4 vCPUs (Intel Xeon).", "r²SCAN single point with band energies (6 atoms, 576 k-points, bands at 157 k-points, spin-polarised): 25 s on 16 vCPUs (Intel Xeon).", "r²SCAN single point with density of states (6 atoms, 147 k-points, 1,176-point k-mesh for the density of states, spin-polarised): 42 s on 4 vCPUs (Intel Xeon).", "r²SCAN+SOC single point with density of states (6 atoms, 147 k-points, 1,176-point k-mesh for the density of states): 16 s on 16 vCPUs (AMD EPYC).", "Together these used 3.8 vCPU-hours."]}}